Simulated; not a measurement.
{"formula": "Ti2O(PO4)2·H2O", "space_group": "P2_1", "property": "Bader charges", "method": {"name": "r²SCAN, with Bader's analysis of the density", "program": "our DFT code", "known_error": "In our tests on over 100 crystals, our DFT code's and VASP's mean charges of an element differed by 0.01 e in the median, and by about 0.3 e at most, in perchlorates, where our DFT code's match a calculation with all the electrons."}, "notes": ["Sites are numbered by element in the order of the structure's list, and are given only where an element's atoms differ by 0.05 e or more.", "A Bader charge is not an oxidation state: in a salt it's usually smaller, and in an alloy it also counts how the atoms share the space.", "Our own script averages the atoms' charges, and gives any maximum of the density on a bond between two like atoms of a non-metal or metalloid to those atoms.", "The remaining notes are on the crystal's structure and ground state.", "In a wide-gap oxide of Ti, V, Nb, Ta, Mo or W, the gap in r²SCAN is typically 0 to 15% below the measured edge of absorption, by our tests."], "structure": {"cell": {"a": 7.39, "b": 7.045, "c": 7.425, "beta": 117.2}, "sites": [["Ti", "2a", 0.219, 0, 0.4739], ["Ti", "2a", 0.2192, 0.4976, 0.9712], ["H", "2a", 0.4317, 0.7128, 0.314], ["H", "2a", 0.4472, 0.2354, 0.8035], ["P", "2a", 0.0012, 0.8892, 0.7511], ["P", "2a", 0.5, 0.132, 0.2507], ["O", "2a", 0.0002, 0.4223, 0.7483], ["O", "2a", 0.0968, 0.5148, 0.1496], ["O", "2a", 0.0995, 0.0171, 0.6539], ["O", "2a", 0.164, 0.265, 0.4114], ["O", "2a", 0.1666, 0.7632, 0.9111], ["O", "2a", 0.3383, 0.2572, 0.0875], ["O", "2a", 0.3369, 0.7571, 0.587], ["O", "2a", 0.406, 0.0041, 0.3528], ["O", "2a", 0.4074, 0.4998, 0.8498], ["O", "2a", 0.4979, 0.6363, 0.2511]], "relaxed_in": "r²SCAN", "starting_structure": "a calculated one from the Materials Project"}, "values": {"mean_charges_e": {"Ti": 2.42, "H": 0.64, "P": 3.91, "O": -1.39}, "charges_of_unlike_sites_e": {"O1": -1.01, "O2": -1.45, "O3": -1.44, "O4": -1.45, "O5": -1.45, "O6": -1.46, "O7": -1.46, "O8": -1.48, "O9": -1.48, "O10": -1.23}, "mean_basin_volumes_Å3": {"Ti": 7.0, "H": 1.9, "P": 2.7, "O": 14.9}}, "ground_state": {"method": "r²SCAN", "program": "our DFT code", "energy_above_hull_meV_per_atom": 0, "magnetic_order": "none"}, "run_times": {"this_property": ["Our DFT code, r²SCAN single point with Bader charges (32 atoms, 120 k-points): 41 s on 16 vCPUs (Intel Xeon)."]}}